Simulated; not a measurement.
{"step": "Ta(NH3)Cp(CO)3* → TaCp(CO)3* + NH3*", "abbreviations": {"Cp": "cyclopentadienyl, C5H5"}, "face": "ε-TaN(10-11)", "about": "Part of a network of reactions for the thermal atomic layer deposition of TaN on itself. The slab was cut from the crystal at rev-vdW-DF2's lattice (a = 5.210, c = 2.913 Å), and is 9.2 Å thick, with its lowest 58% of atoms held and N outermost. In rev-vdW-DF2 it had the lowest surface energy of 12 endings with the film's own formula, of 4 low-index faces that aren't polar, each in its smallest cell. In rev-vdW-DF2's tests of this slab with Cl, CO and an adatom, a finer k-mesh than the energies' moved an energy of adsorption by up to 0.02 eV (0.7%), a wider cell (where the site was the same) by 0.006 eV (0.3%), and more held layers by 0.03 eV (1.1%), where the percentages are of those energies' mean size. Vibrations are taken on a rigid slab, so by the reduced mass the stretch of a bond to one of its N, other than H's, can be a quarter or more too low. The film is taken to be this form of the crystal, though it may grow in another, or be amorphous.", "method": "Plane-wave PAW DFT in our DFT code. rev-vdW-DF2 made the structures and vibrations, from starts that learned potentials proposed, and r²SCAN+rVV10, optB88-vdW and RPBE are single points on those structures. optB88-vdW is close kin to rev-vdW-DF2, so their agreement shows little, and RPBE has no dispersion, so it binds large fragments too weakly. A star marks what is adsorbed. Each fragment is alone in its cell on a clean face, where a film that grows is crowded and rough. Energies are electronic, with no zero-point energy unless they say so. The slab is Ta84N84, with its lowest 98 atoms held, in a cell of 1.96 nm² by 27.5 Å, with a dipole correction. Its k-mesh is 2×2 shifted for structures and 2×2 shifted for energies, which are extrapolated from a Gaussian smearing of 0.2 eV. Each energy had a search for lower electronic states. rev-vdW-DF2's also tested for a magnet, and the other methods have spin only where it found one. Wavenumbers are with the slab held still, so by the reduced mass the stretch of a bond to one of its atoms is too low, by up to about half where that atom is much the lighter. Reactants and products are each at their lowest found, and apart, from runs that aren't among those timed here. Atoms count as bonded within 1.22 times the sum of their covalent radii plus 0.1 Å, and hollows of different stacking aren't told apart.", "search": "The learned potential PET-MAD began 18 scans and 40 guesses with the bonds half made, and refined the lowest, which it also tried at 24 other places. Another learned potential climbed from 32 copies of the lowest tops. A second search began from a low pose of Ta(NH3)Cp(CO)3* that DFT had relaxed. DFT tried 5 of the lowest paths, and a lower one may exist. Moves between sites and conformers are taken to be faster than the step. One calculator jumped between all these structures, which is the likely cause of any warning on its trajectory's energy.", "known_errors": ["Against 15 barriers of small molecules on Ru, Rh, Ir and NiAl, derived from measurements (three are those of functionals that match molecular beams, one of them RPBE), the mean absolute error was 0.41 eV (46% of the mean size) in rev-vdW-DF2, 0.50 (55%) in r²SCAN+rVV10, 0.35 (39%) in optB88-vdW and 0.16 (18%) in RPBE. On average rev-vdW-DF2 put the 7 from the gas 0.56 eV (77%) too low, the 5 splittings on the surface 0.29 eV (31%) too low and the 3 recombinations 0.28 eV (22%) too high. In rev-vdW-DF2, 29 differences between them of over 0.2 eV (0.87 on average) were 58% off, and 86% had the right sign. So rev-vdW-DF2 missed our pass mark (0.2 eV and 25%, with differences under 50% off and 85% right in sign). RPBE met it. Trends between faces are barely tested. No measured case had a halogen, a precursor or a large ligand, or was on Mo or a silicide.", "In all 26 whole reactions that were checked against tabulated enthalpies (of metal halides, carbonyls and RuO₄), all four methods put the way from the gaseous precursor to the film too far uphill, by a mean 1.6 to 1.9 eV a molecule (47% to 57% of the mean size). Their spread doesn't show this error, and how it's shared among the steps is unknown.", "A random 162 steps were searched again on PET-MAD alone, about three times as hard and from another seed. In rev-vdW-DF2 its top was over 0.1 eV lower (about 14% of a typical barrier) in 24, and that much higher in 11. Only 10 of the lower ones were converged saddles that lead to the products, and those were at most 0.5 eV lower.", "As a test of the program alone, VASP made r²SCAN+rVV10 single points on the same structures for 1099 steps of smaller fragments without spin. Its barriers differed from our DFT code's by a mean 0.004 eV (0.6% of their mean size), and by at most 0.03."], "outcome": "The top is a saddle that was converged on DFT's forces, with a negative curvature along its mode. DFT relaxations from its two sides gave the structures before and after it. Those could stop at 0.05 eV/Å, so either may be a shelf and no true minimum.", "top_above_the_reactants_eV": {"rev-vdW-DF2": 0.39, "r²SCAN+rVV10": 0.38, "optB88-vdW": 0.15, "RPBE": -0.2, "range": "0.59 eV, 211% of their mean size (0.24 eV without RPBE)"}, "reaction_energy_eV": {"rev-vdW-DF2": -1.46, "r²SCAN+rVV10": -1.57, "optB88-vdW": -1.66, "RPBE": -2.06, "range": "0.60 eV, 36% of their mean size (0.20 eV without RPBE)", "signs": "agree"}, "rates": {"about": "By transition-state theory, at kT/h over the highest in free energy of the top and the two sides, with no tunnelling, diffusion or count of equivalent paths. Where two fragments meet, a constant is per site, and is to be multiplied by both coverages. The adsorbate's atoms vibrate harmonically on a rigid slab, with imaginary modes and those under 50 cm⁻¹ raised to that, which understates the entropy of what is loosely bound.", "°C": [200, 300, 400], "forward": {"rev-vdW-DF2_zero_point_change_to_the_top_eV": -0.03, "rev-vdW-DF2_prefactor_over_the_top_at_300_°C_per_s": "3.0e+14", "log10_rate_constant_per_s": {"rev-vdW-DF2": [10.5, 11.3, 11.9], "r²SCAN+rVV10": [10.6, 11.4, 12.0], "optB88-vdW": [13.0, 13.1, 13.1], "RPBE": [13.0, 13.1, 13.1], "range": [2.5, 1.8, 1.2], "range_without_RPBE": [2.5, 1.8, 1.2]}}, "backward": {"rev-vdW-DF2_zero_point_change_to_the_top_eV": -0.04, "rev-vdW-DF2_prefactor_over_the_top_at_300_°C_per_s": "5.6e+12", "log10_rate_constant_per_s": {"rev-vdW-DF2": [-6.6, -3.2, -0.8], "r²SCAN+rVV10": [-7.7, -4.1, -1.5], "optB88-vdW": [-6.2, -3.2, -1.0], "RPBE": [-10.5, -6.7, -4.0], "range": [4.3, 3.5, 3.2], "range_without_RPBE": [1.5, 0.9, 0.7]}}}, "in_rev-vdW-DF2": {"apart": {"Ta(NH3)Cp(CO)3*": "Ta to 2 N and 4 Ta; C to 2 Ta (×4); C to 1 N and 2 Ta; C to 1 Ta (×2); O to 2 Ta; O to 1 Ta (×2); C to 1 N and 1 Ta", "TaCp(CO)3*": "Ta to 1 N and 3 Ta; C to 3 Ta (×2); O to 2 Ta (×2); C to 2 Ta; O to 1 Ta", "NH3*": "N to 1 Ta"}, "along_the_path": {"before": {"eV_against_the_top_on_the_structures_mesh": -0.31, "parting_Ta1–N18_Å": 2.32, "bonded": "Ta to 1 N and 3 Ta; C to 3 Ta (×2); O to 1 Ta; C to 2 Ta; O to 2 Ta (×2)"}, "top": {"eV_against_the_top_on_the_structures_mesh": 0.0, "parting_Ta1–N18_Å": 3.06, "bonded": "Ta to 1 N and 3 Ta; C to 3 Ta (×2); O to 1 Ta; C to 2 Ta; O to 2 Ta (×2)"}, "after": {"eV_against_the_top_on_the_structures_mesh": -1.83, "parting_Ta1–N18_Å": 5.44, "bonded": "Ta to 1 N and 3 Ta; C to 3 Ta (×2); O to 1 Ta; C to 2 Ta; O to 2 Ta (×2); N to 1 Ta"}}, "at_the_top": {"bonds_to_the_slab_Å": {"Ta1–N(s)": [2.27], "Ta1–Ta(s)": [2.88, 2.99, 3.38], "C12–Ta(s)": [2.23, 2.29, 2.78], "O13–Ta(s)": [2.03], "C14–Ta(s)": [2.17, 2.29], "O15–Ta(s)": [2.08, 2.25], "C16–Ta(s)": [2.21, 2.34, 2.4], "O17–Ta(s)": [2.17, 2.27]}, "own_bonds_Å": {"Ta1–C2": 2.42, "Ta1–C4": 2.44, "C2–C4": 1.43, "Ta1–C6": 2.44, "C4–C6": 1.41, "Ta1–C8": 2.42, "C6–C8": 1.42, "Ta1–C10": 2.42, "C2–C10": 1.42, "C8–C10": 1.43, "Ta1–C12": 2.17, "C12–O13": 1.37, "Ta1–C14": 2.43, "C14–O15": 1.43, "Ta1–C16": 2.28, "C16–O17": 1.44}, "bader_charge_e": -3.07, "bader_charges_e": {"Ta1": 1.92, "C2": -0.15, "C4": -0.12, "C6": -0.12, "C8": -0.13, "C10": -0.14, "C12": -0.4, "O13": -1.1, "C14": -0.49, "O15": -1.08, "C16": -0.55, "O17": -1.11, "N18": -1.01}, "work_function_eV": {"clean": 4.27, "with_it": 4.05}, "d_band_centre_of_the_bonded_atoms_when_clean_eV": 0.94, "largest_move_of_a_slab_atom_Å": 0.18, "wavenumbers_cm-1": "128i 29 67 75 82 130 146 157 183 207 233 240 262 286 294 295 303 314 330 341 392 410 421 424 459 497 541 547 580 596 600 615 799 812 814 816 832 835 852 890 937 990 1002 1018 1027 1055 1067 1128 1247 1363 1371 1422 1434 1563 1596 3139 3149 3159 3172 3182 3335 3469 3491", "structure_Å": "Ta1 0.00 0.00 1.39; C2 0.51 1.45 3.26; H3 1.36 2.12 3.17; C4 -0.83 1.75 2.86; H5 -1.17 2.70 2.46; C6 -1.64 0.62 3.09; H7 -2.69 0.51 2.84; C8 -0.81 -0.40 3.63; H9 -1.14 -1.40 3.89; C10 0.52 0.12 3.74; H11 1.40 -0.41 4.09; C12 -1.75 -1.09 0.71; O13 -2.91 -1.47 1.33; C14 2.22 -0.80 0.81; O15 3.42 -0.03 0.66; C16 0.09 2.02 0.34; O17 -0.08 3.42 0.62; N18 0.70 -2.66 2.73; H19 0.12 -3.42 2.40; H20 0.84 -2.77 3.74; H21 1.61 -2.73 2.27; Ta(s) -0.97 -1.98 -1.18; Ta(s) -1.55 1.17 -0.88; N(s) 0.05 -0.16 -0.88; Ta(s) 1.98 0.92 -0.49; Ta(s) -3.71 -0.93 -0.46; Ta(s) 2.22 -2.45 -0.78; Ta(s) 4.70 -0.14 -1.19; Ta(s) 1.09 3.57 -1.20; Ta(s) -1.66 4.57 -0.53"}}, "notes": ["Whatever has over nine atoms other than H is in a wider cell than the rest. Each energy is taken against its own cell's clean slab.", "In RPBE the top lies below the reactants or the products, so the barrier is only the rise to the higher of those."], "run_times": ["a search for a fragment's poses with the learned potential PET-MAD (189 atoms): 1,525 s on 16 vCPUs (AMD EPYC).", "a search for a step's saddles with the learned potential PET-MAD, 2 runs (189 atoms): 2,762 to 4,224 s each on 16 vCPUs (AMD EPYC).", "rev-vdW-DF2 search for a saddle and its ends in our DFT code, with the learned potential PET-MAD choosing the steps, 3 runs (189 atoms): 3,853 to 27,571 s each on 16 vCPUs (AMD EPYC, Intel Xeon).", "rev-vdW-DF2 relaxation of a slab in our DFT code (168 atoms): 202 s on 16 vCPUs (Intel Xeon).", "a run of our DFT code that needed more memory, 2 runs (168 to 189 atoms): 312 to 608 s each on 16 vCPUs (AMD EPYC, Intel Xeon).", "rev-vdW-DF2 single point on a slab in our DFT code, with a search for lower electronic states, 2 runs (168 to 189 atoms): 496 to 890 s each on 32 vCPUs (AMD EPYC).", "r²SCAN+rVV10 single point on a slab in our DFT code, with a search for lower electronic states, 2 runs (168 to 189 atoms): 899 to 1,000 s each on 16 vCPUs (Intel Xeon).", "optB88-vdW single point on a slab in our DFT code, with a search for lower electronic states, 2 runs (168 to 189 atoms): 496 to 549 s each on 16 vCPUs (Intel Xeon).", "RPBE single point on a slab in our DFT code, with a search for lower electronic states, 2 runs (168 to 189 atoms): 207 to 431 s each on 16 vCPUs (Intel Xeon).", "rev-vdW-DF2 single point on a slab in our DFT code, with a search for lower electronic states (168 atoms): 192 s on 16 vCPUs (AMD EPYC).", "searches for saddles and their ends with a learned potential, and not DFT (189 atoms): 58 s on one shared H100.", "rev-vdW-DF2 force constants of an adsorbate by finite differences in our DFT code, 4 runs (189 atoms): 3,274 to 6,596 s each on 16 vCPUs (AMD EPYC, Intel Xeon)."]}